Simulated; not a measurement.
{"formula": "BaNiIn", "space_group": "C2/m", "property": "optical response and colour of a metal", "method": {"name": "r²SCAN", "program": "dft", "known_error": "In our tests on 21 metals, its reflectance near 633 nm missed the measured one by 4 percentage points in the median, but by 19 to 28 in copper, TiN and AuAl₂, and in an earlier test by 38 in VN."}, "notes": ["The spectrum is that of independent particles, without local fields or spin–orbit coupling. The free electrons' damping isn't calculated, but taken as 0.1 eV. The transitions between bands are smeared by 0.1 eV, and their lifetimes, which would smooth peaks and dips, are left out.", "A reflectance is a flat surface's at normal incidence, and the colour is that of its mirror reflection in daylight. They and ε are means over polarisations. The film is free-standing and has that mean ε, and the sunlight is AM1.5G. The sphere is far smaller than the wavelength, and a value for a range is a mean over photon energy.", "The lowest plasmon is taken as the first energy at which ε₁ rises through zero with an ε₂ under 2, or under 5 if that zero is sharp. The strongest peak of energy loss can lie far higher. Over 8 eV ε₁ often grazes zero, so the plasmon can be many eV wide, and another zero could have counted. Its energy hasn't been tested against measurement."], "structure": {"cell": {"a": 13.1, "b": 4.31, "c": 6.036, "beta": 99.18}, "sites": [["Ba", "4i", 0.1168, 0, 0.317], ["Ni", "4i", 0.2168, 0, 0.9052], ["In", "4i", 0.3914, 0, 0.1776]], "relaxed_in": "r²SCAN", "starting_structure": "a calculated one from the Alexandria database"}, "values": {"unscreened_plasma_energy_of_free_electrons_eV": 3.08, "least_unscreened_plasma_energy_over_polarisations_eV": 1.81, "polarisation_of_plasmon_and_onset": "in the direction in which the crystal conducts best", "lowest_plasmon_eV": 9.58, "interband_onset_eV": null, "reflectance_percent": {"450 nm": 46, "550 nm": 49, "633 nm": 54, "650 nm": 54}, "permittivity_at_633_nm": {"ε1": -3.2, "ε2": 12}, "interband_ε2": {"0.5 eV": 52, "0.75 eV": 40, "1 eV": 28, "1.25 eV": 20, "1.5 eV": 16, "2 eV": 12, "3 eV": 8.8, "5 eV": 4.3}, "plasmonic_quality_−ε1/ε2_at_633_nm": 0.26, "colour_CIELAB": {"L*": 76, "a*": 1, "b*": 4, "C*": 4}, "sunlight_absorbed_by_an_opaque_piece_percent": 44, "daylight_through_a_10_nm_film_percent": 38, "width_of_hyperbolic_range_eV": 0.0, "absorption_of_a_small_sphere_in_water_um2_per_um3": {"400 to 700 nm": 25, "700 to 1350 nm": 6.6}, "mean_interband_ε2_from_800_to_2500_nm": 30}, "ground_state": {"method": "r²SCAN", "program": "dft", "energy_above_hull_meV_per_atom": 70, "magnetic_order": "none"}, "notes_on_the_results": {"notes": ["The free electrons' plasma energy is 3.08 eV (4.2 along b, 2.7 perpendicular to the bc plane and 1.8 along c). The plasmon is given for light polarised in the direction in which the crystal conducts best. With the transitions between bands, the lowest plasmon lies at 9.58 eV, where that polarisation's ε₁ rises through zero and ε₂, with the free electrons' part, is 0.83.", "For light polarised in the direction in which the crystal conducts best, the ε₂ of the transitions between bands is already over 1 at 0.3 eV, the lowest energy that is looked at, so no onset is given. A clear window, in which it stays under 1 just above the plasmon, is looked for only where the plasmon lies under 5 eV.", "At 633 nm, by axis, ε is −8.0 + 11i along b, −4.8 + 12i at 47° from a and 3.3 + 13i at 38° from c. Depending on the polarisation, the reflectance runs from 43 to 63%, a contrast of 19 points by the unrounded values.", "The absorption of a small sphere of it in water has no strong, clear peak between 0.5 and 5 eV, but rises to 88 μm² per μm³ by 5 eV. The sphere's plasmon needs ε₁ near −3.5 and a small ε₂.", "From 0.3 eV, the lowest energy that is looked at, to 3.07 eV, ε₁ is negative for one polarisation and positive for another, and that is the widest of several such stretches. But to count as hyperbolic it has to be larger in size than ε₂ in both, and no such range is 0.05 eV wide. Within that stretch it comes nearest at 0.32 eV, where ε is −95 + 103i along b and 22 + 59i nearly perpendicular to the ab plane."]}, "run_times": {"this_property": ["r²SCAN single point with independent-particle optics (6 atoms, 360 k-points, 180-point k-mesh for the optics, 109 bands, k·p interpolation between the k-points): 1.8 min on 4 vCPUs (AMD EPYC)."]}}